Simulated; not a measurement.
{"formula": "LiInS2", "space_group": "Pna2_1", "property": "Pockels effect", "method": {"name": "r²SCAN perturbation theory for χ⁽²⁾, the Raman tensors, the Born charges and the vibrations at Γ, in a clamped cell at 0 K and at low optical frequency", "program": "The DFT code, with our own scripts for combining those by Veithen, Gonze and Ghosez's formula", "known_error": "In our tests on ten bulk crystals with gaps over 1.5 eV in r²SCAN, a main entry was typically 16% from the measured one and 0.6 to 1.3 times it, but three or four times off against films of AlN and GaN, and other entries were rougher."}, "notes": ["r is in Voigt's notation, with x, y and z along a, b and c. Symmetry gives the entries that aren't listed, and all change sign in the inverted crystal.", "Each largest value is over all polarisations of the light and directions of the field. The field's sense, which isn't given, is the one that makes r positive, and its parts' signs follow that.", "A field E changes the refractive index n by −n³rE/2.", "The remaining notes are on the crystal's structure and ground state.", "The gap in r²SCAN is typically 20 to 30% too narrow, by our tests."], "structure": {"cell": {"a": 6.934, "b": 8.095, "c": 6.527}, "sites": [["Li", "4a", 0.0852, 0.1242, 0], ["In", "4a", 0.0812, 0.6256, 0.0019], ["S", "4a", 0.081, 0.6279, 0.3818], ["S", "4a", 0.083, 0.1231, 0.3751]], "relaxed_in": "r²SCAN", "starting_structure": "a measured one from the Crystallography Open Database"}, "values": {"largest_r_pm_per_V": 1.78, "largest_n3r_pm_per_V": 17.9, "largest_n3r_over_the_permittivity_along_the_field_pm_per_V": 2.27, "of_the_largest_r": {"light_polarised": "along c", "field": "along c", "electrons_part_pm_per_V": 2.0, "ions_part_pm_per_V": -0.21, "clamped_permittivity_along_the_field": 7.89, "vibrations_that_give_most": [{"frequency_cm-1": 131, "part_pm_per_V": 1.15, "kinetic_energy": "66% on S, 22% on In and 13% on Li"}, {"frequency_cm-1": 264, "part_pm_per_V": -0.9, "kinetic_energy": "87% on S"}, {"frequency_cm-1": 318, "part_pm_per_V": -0.7, "kinetic_energy": "78% on S and 13% on In"}]}, "r_pm_per_V": {"r33": -1.78, "r23": 1.14, "r51": 1.03, "r13": 0.85, "r42": 0.81}, "electrons_parts_pm_per_V": {"r33": -2.0, "r23": 0.89, "r51": 0.91, "r13": 0.92, "r42": 0.85}, "ions_parts_pm_per_V": {"r33": 0.21, "r23": 0.26, "r51": 0.11, "r13": -0.07, "r42": -0.04}, "refractive_indices_for_light_polarised": {"along a": 2.149, "along b": 2.114, "along c": 2.156}}, "measured": ["The measured refractive index is 2.164, for light polarised along a, at 1,064 nm, at 293 K, on a single crystal (Fossier et al., arXiv:physics/0307082, 2003). In this crystal's measurements the axes have been renamed where needed, so that they should be the calculated cell's. The papers may name them otherwise.", "The measured refractive index is 2.129, for light polarised along b, at 1,064 nm, at 293 K, on a single crystal (Fossier et al., arXiv:physics/0307082, 2003). In this crystal's measurements the axes have been renamed where needed, so that they should be the calculated cell's. The papers may name them otherwise.", "The measured refractive index is 2.173, for light polarised along c, at 1,064 nm, at 293 K, on a single crystal (Fossier et al., arXiv:physics/0307082, 2003). In this crystal's measurements the axes have been renamed where needed, so that they should be the calculated cell's. The papers may name them otherwise.", "An index that is measured with visible or near-infrared light lies above its long-wavelength limit, and the more so the nearer the light is to the gap.", "Measured: refractive index 2.0666 (single crystal, at 10000 nm, middle principal value, as-grown).", "Measured: refractive index 2.2344 (single crystal, at 650 nm, greatest principal value, as-grown).", "Measured: refractive index 2.2536 (single crystal, at 600 nm, greatest principal value, as-grown).", "Measured: refractive index 2.4208 (single crystal, at 425 nm, greatest principal value, as-grown).", "Measured: refractive index 2.2413 (at 532 nm, least principal value, 293 K).", "Measured: refractive index 2.1288 (at 1064 nm, least principal value, 293 K)."], "ground_state": {"method": "r²SCAN", "program": "dft", "energy_above_hull_meV_per_atom": 0, "magnetic_order": "none"}, "notes_on_the_results": {"notes": ["The electrons' response keeps r²SCAN's own gap, which is about 2.8 eV on its k-mesh, though a mesh can miss the band edges. The cell is clamped, as above its acoustic resonances, so the part that a piezoelectric strain adds is left out.", "The product n³r is largest for about the same light and field as r.", "The ratio of n³r to the clamped permittivity along the field is largest for about the same light and field as r."]}, "run_times": {"this_property": ["r²SCAN DFPT Raman tensors and χ⁽²⁾ with their ground state (16 atoms, 48 k-points, 150-point k-mesh for the density and further k-points of its own for the field's response): 3.5 min on 16 vCPUs (AMD EPYC).", "r²SCAN DFPT Γ-point phonons, permittivity and Born charges with their ground state (16 atoms, 48 k-points, further k-points of its own for the field's response): 43 s on 16 vCPUs (AMD EPYC).", "Together these used 67 vCPU-minutes."]}}